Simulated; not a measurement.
{"material": "amorphous TiZnO₃ on GaN", "family": "amorphous insulators on GaN and silicon carbide", "design": {"channel": "GaN", "host": "Ti", "guest": "Zn", "share": 0.5, "nitrogen": 0}, "what": "one cell of amorphous TiZnO₃", "formula": "Ti23Zn23O69", "method": "Quenched from the melt with the learned potential PET-MAD, which also gave the vibrations, and relaxed with its cell in r²SCAN (our DFT code). The gap with vibrations is from one snapshot, so its difference from the gap at rest is noisy. A gap is at Γ. It passes over one filled level for every 20 anions, and up to as many empty ones that are spread over fewer than ten atoms. The optical permittivity is from r²SCAN in VASP.", "check_against_measurements": {"summary": "Barriers for holes were compared with 18 photoemission values from three groups, mostly of simple oxides on GaN. A change of insulator within one group's values was 0.63 eV off, against 1.03 eV for predicting no change, but among the metal oxides alone it was hardly better than predicting no change. Barriers for electrons failed the same check (1.6 eV off, no better than no change), and oxynitrides, the interface's own dipole and the other properties are unchecked.", "properties": {"barrier for holes": {"bar": "missed, with an error in a change of 0.63 eV, where 0.5 was allowed and predicting no change gives 1.03", "least_change_taken_as_resolved": "0.65 eV"}}, "failed": {"barrier for electrons": "an error in a change of 1.63 eV, against a bar of 0.50 and 1.60 for predicting no change"}}, "known_limit": "Against 12 measured cases on GaN and SiC, ten of this method's conduction edges were within about 0.8 eV, as often high as low. MgO's was about 3 eV too low, and that of an oxide of Al and Ti 1.5 eV too high. So a change in the barrier for electrons between insulators was no better than predicting none.", "caveats": ["By our own rule, a cell is partly crystallised if its cations' strongest Bragg peak is over half a perfect crystal's. Glassy ones have 0.15 to 0.4 of it, and some lie between.", "The hybrid's gaps of these glasses can miss those of real films by about 2 eV either way. Silica's is 9.9 eV against a measured 8.9 (Afanas'ev and Stesmans, 2000), and MgO's barriers on GaN are 2.3 eV for holes and 0.1 for electrons, against a measured 1.2 and 2.8 (Supardan and colleagues, 2019)."], "quench_ps": 15.3, "partly_crystallised": false, "density_g_cm3": 4.266, "optical_permittivity_zz": 4.332, "gap_ev": {"r2scan": 3.469, "hse06": 4.684, "dielectric_dependent_pbe0": 5.26, "dielectric_dependent_pbe0_with_vibrations": 5.066}, "cations": {"Ti": {"anions_around": 5.304, "median_bond_angstrom": 1.916}, "Zn": {"anions_around": 4.217, "median_bond_angstrom": 1.981}}, "largest_force_left_ev_angstrom": 0.038, "structure_from_learned_potential": {"lattice_angstrom": [[11.345, 0.0, 0.0], [0.0, 11.345, 0.0], [0.0, 0.0, 11.345]], "sites_fractional": [["Zn", 0.1418, 0.178, 0.1515], ["Ti", 0.573, 0.6875, 0.2366], ["Ti", 0.9335, 0.3058, 0.0192], ["Ti", 0.9424, 0.3575, 0.5725], ["Zn", 0.6338, 0.0678, 0.62], ["O", 0.4977, 0.9621, 0.6317], ["O", 0.3383, 0.5036, 0.2033], ["O", 0.782, 0.0597, 0.7121], ["Zn", 0.7447, 0.7501, 0.9786], ["Zn", 0.0414, 0.0522, 0.9206], ["O", 0.4192, 0.0015, 0.8851], ["O", 0.9268, 0.1747, 0.9129], ["Ti", 0.3572, 0.9748, 0.2774], ["O", 0.268, 0.4497, 0.4621], ["O", 0.0069, 0.2212, 0.6365], ["O", 0.6413, 0.7555, 0.5584], ["O", 0.9831, 0.7362, 0.2009], ["O", 0.0682, 0.8854, 0.3832], ["O", 0.2768, 0.5879, 0.7237], ["Ti", 0.5839, 0.6009, 0.4929], ["O", 0.7644, 0.817, 0.8218], ["Zn", 0.887, 0.2194, 0.2977], ["Ti", 0.2731, 0.0906, 0.9034], ["Ti", 0.5197, 0.9781, 0.0148], ["O", 0.851, 0.5332, 0.2404], ["O", 0.0889, 0.6165, 0.8432], ["Zn", 0.7362, 0.4295, 0.322], ["O", 0.2184, 0.3151, 0.7066], ["O", 0.5742, 0.2233, 0.6598], ["Ti", 0.2471, 0.6059, 0.9063], ["O", 0.6241, 0.5083, 0.2015], ["Zn", 0.6479, 0.3757, 0.6198], ["Ti", 0.9508, 0.5518, 0.8293], ["O", 0.9699, 0.2104, 0.1478], ["O", 0.6161, 0.0927, 0.0528], ["O", 0.21, 0.0638, 0.2651], ["O", 0.614, 0.5466, 0.6623], ["Zn", 0.6908, 0.6957, 0.719], ["O", 0.5416, 0.8331, 0.3128], ["Zn", 0.1493, 0.3331, 0.8649], ["O", 0.8839, 0.8503, 0.5888], ["Ti", 0.8386, 0.7019, 0.2754], ["O", 0.8654, 0.6269, 0.704], ["Ti", 0.9555, 0.6935, 0.5796], ["Zn", 0.5751, 0.1921, 0.3245], ["O", 0.1753, 0.2031, 0.9813], ["O", 0.4294, 0.6316, 0.5639], ["O", 0.0288, 0.487, 0.6083], ["O", 0.4007, 0.9467, 0.1199], ["Zn", 0.7468, 0.5193, 0.0731], ["Ti", 0.114, 0.0414, 0.402], ["O", 0.1717, 0.2085, 0.4573], ["O", 0.3251, 0.9273, 0.4324], ["O", 0.9842, 0.3938, 0.8652], ["O", 0.9487, 0.6556, 0.423], ["O", 0.2327, 0.8185, 0.2207], ["Ti", 0.1824, 0.4613, 0.134], ["Zn", 0.2628, 0.8363, 0.0542], ["O", 0.4214, 0.5407, 0.8924], ["O", 0.9929, 0.9351, 0.8038], ["O", 0.4598, 0.0801, 0.3149], ["O", 0.1892, 0.0852, 0.7717], ["O", 0.2924, 0.864, 0.6806], ["O", 0.1484, 0.0166, 0.5651], ["O", 0.1759, 0.6318, 0.0531], ["Zn", 0.203, 0.4668, 0.6232], ["O", 0.6931, 0.0021, 0.4724], ["O", 0.7277, 0.7233, 0.153], ["Ti", 0.4512, 0.5703, 0.7154], ["Zn", 0.871, 0.9665, 0.4518], ["Ti", 0.3504, 0.9816, 0.5779], ["O", 0.026, 0.4365, 0.0922], ["O", 0.584, 0.8375, 0.9778], ["O", 0.3299, 0.7462, 0.9246], ["O", 0.6876, 0.6663, 0.3704], ["O", 0.8062, 0.8498, 0.3455], ["O", 0.962, 0.0938, 0.3893], ["Ti", 0.4203, 0.255, 0.705], ["Zn", 0.4384, 0.8657, 0.7792], ["Ti", 0.4816, 0.4299, 0.2174], ["Zn", 0.4064, 0.3749, 0.9543], ["O", 0.5044, 0.3393, 0.0862], ["O", 0.093, 0.7446, 0.6258], ["O", 0.2048, 0.3227, 0.215], ["Zn", 0.8653, 0.2041, 0.7578], ["O", 0.2314, 0.6964, 0.4264], ["O", 0.3897, 0.231, 0.8617], ["O", 0.4723, 0.6811, 0.1153], ["O", 0.7172, 0.2574, 0.2699], ["O", 0.919, 0.359, 0.4103], ["O", 0.5174, 0.7172, 0.7824], ["O", 0.6448, 0.6009, 0.9553], ["Ti", 0.3009, 0.5668, 0.3635], ["Ti", 0.6597, 0.8484, 0.4257], ["Ti", 0.1204, 0.7547, 0.3057], ["Zn", 0.1233, 0.9029, 0.7002], ["O", 0.8774, 0.6104, 0.9652], ["O", 0.1399, 0.5611, 0.2777], ["O", 0.6494, 0.4528, 0.4652], ["O", 0.4573, 0.3224, 0.3342], ["O", 0.3448, 0.1481, 0.6016], ["O", 0.1853, 0.9753, 0.9828], ["O", 0.4359, 0.4087, 0.6823], ["Ti", 0.5076, 0.6776, 0.9547], ["Ti", 0.8509, 0.9171, 0.7354], ["O", 0.8108, 0.3421, 0.662], ["O", 0.4741, 0.5914, 0.3499], ["Ti", 0.1668, 0.1813, 0.6177], ["Zn", 0.2652, 0.7137, 0.5954], ["Zn", 0.2875, 0.2965, 0.3669], ["Zn", 0.6571, 0.2478, 0.0921], ["Zn", 0.0061, 0.6211, 0.0754], ["Zn", 0.9926, 0.4987, 0.3384], ["O", 0.2421, 0.4375, 0.9705], ["O", 0.783, 0.3513, 0.0358]]}, "structure_after_r2scan": {"lattice_angstrom": [[11.301, 0.11, -0.012], [0.11, 11.196, 0.194], [-0.012, 0.194, 11.414]], "sites_fractional": [["Zn", 0.1456, 0.1768, 0.1514], ["Ti", 0.566, 0.6904, 0.236], ["Ti", 0.9346, 0.3029, 0.0201], ["Ti", 0.9401, 0.3609, 0.5702], ["Zn", 0.6301, 0.0689, 0.6215], ["O", 0.4983, 0.9631, 0.6446], ["O", 0.3413, 0.4994, 0.2071], ["O", 0.7847, 0.061, 0.6985], ["Zn", 0.7421, 0.7496, 0.9758], ["Zn", 0.0345, 0.0442, 0.9179], ["O", 0.4175, 0.004, 0.8815], ["O", 0.9237, 0.1731, 0.9124], ["Ti", 0.371, 0.9701, 0.2704], ["O", 0.2767, 0.4465, 0.4627], ["O", 0.0084, 0.2237, 0.634], ["O", 0.6364, 0.7692, 0.5494], ["O", 0.9767, 0.7461, 0.2026], ["O", 0.0745, 0.8865, 0.3868], ["O", 0.277, 0.5861, 0.7258], ["Ti", 0.5811, 0.6092, 0.4928], ["O", 0.7624, 0.8165, 0.8152], ["Zn", 0.886, 0.2131, 0.2979], ["Ti", 0.2682, 0.0837, 0.9066], ["Ti", 0.5192, 0.9779, 0.0111], ["O", 0.8464, 0.5395, 0.2407], ["O", 0.0876, 0.6203, 0.8436], ["Zn", 0.7362, 0.4249, 0.3286], ["O", 0.2171, 0.3164, 0.7066], ["O", 0.5754, 0.2249, 0.669], ["Ti", 0.2471, 0.605, 0.9032], ["O", 0.6196, 0.508, 0.209], ["Zn", 0.6453, 0.378, 0.6219], ["Ti", 0.9478, 0.5576, 0.8406], ["O", 0.9723, 0.2058, 0.1492], ["O", 0.6205, 0.0879, 0.0454], ["O", 0.2132, 0.0593, 0.2637], ["O", 0.6159, 0.5509, 0.6624], ["Zn", 0.6899, 0.7022, 0.711], ["O", 0.5302, 0.8448, 0.3024], ["Zn", 0.1521, 0.3341, 0.8653], ["O", 0.8832, 0.8417, 0.5861], ["Ti", 0.8297, 0.7088, 0.2749], ["O", 0.8663, 0.6229, 0.7078], ["Ti", 0.9637, 0.6754, 0.5806], ["Zn", 0.5863, 0.1688, 0.3511], ["O", 0.174, 0.1998, 0.9821], ["O", 0.4299, 0.6406, 0.5692], ["O", 0.0301, 0.4945, 0.5933], ["O", 0.3929, 0.944, 0.1083], ["Zn", 0.7494, 0.515, 0.0845], ["Ti", 0.1254, 0.0503, 0.402], ["O", 0.1748, 0.2098, 0.455], ["O", 0.3406, 0.9402, 0.4341], ["O", 0.9848, 0.3964, 0.8685], ["O", 0.9444, 0.6606, 0.4209], ["O", 0.2327, 0.8107, 0.2213], ["Ti", 0.1818, 0.4599, 0.1349], ["Zn", 0.2619, 0.8244, 0.0553], ["O", 0.4239, 0.5368, 0.8944], ["O", 0.9924, 0.9305, 0.799], ["O", 0.461, 0.0881, 0.2765], ["O", 0.1869, 0.0865, 0.772], ["O", 0.2936, 0.8606, 0.681], ["O", 0.1557, 0.0172, 0.5668], ["O", 0.1761, 0.6349, 0.0516], ["Zn", 0.2067, 0.47, 0.6204], ["O", 0.6436, 0.029, 0.4529], ["O", 0.7204, 0.7328, 0.1537], ["Ti", 0.4534, 0.5716, 0.719], ["Zn", 0.9127, 0.9326, 0.4391], ["Ti", 0.3536, 0.9836, 0.5817], ["O", 0.0264, 0.4359, 0.0942], ["O", 0.582, 0.8353, 0.9723], ["O", 0.3306, 0.745, 0.9196], ["O", 0.6825, 0.6733, 0.3671], ["O", 0.7951, 0.8659, 0.3434], ["O", 0.9681, 0.0923, 0.3926], ["Ti", 0.4198, 0.2552, 0.7105], ["Zn", 0.4349, 0.8633, 0.7858], ["Ti", 0.4845, 0.4184, 0.2215], ["Zn", 0.4078, 0.3696, 0.9603], ["O", 0.5063, 0.3314, 0.0923], ["O", 0.0942, 0.7425, 0.6231], ["O", 0.2106, 0.3189, 0.2168], ["Zn", 0.8636, 0.2022, 0.7565], ["O", 0.2254, 0.6914, 0.4272], ["O", 0.3867, 0.2323, 0.8655], ["O", 0.4677, 0.6817, 0.1142], ["O", 0.7177, 0.2529, 0.2743], ["O", 0.9119, 0.3611, 0.41], ["O", 0.5213, 0.7149, 0.7853], ["O", 0.6462, 0.5936, 0.9645], ["Ti", 0.3003, 0.5659, 0.3607], ["Ti", 0.6478, 0.8686, 0.4168], ["Ti", 0.1166, 0.7549, 0.3056], ["Zn", 0.1248, 0.8979, 0.701], ["O", 0.878, 0.6203, 0.9734], ["O", 0.1367, 0.5601, 0.2757], ["O", 0.6484, 0.4599, 0.4676], ["O", 0.4684, 0.3129, 0.3453], ["O", 0.3473, 0.1529, 0.6027], ["O", 0.1785, 0.9657, 0.9787], ["O", 0.4376, 0.411, 0.6836], ["Ti", 0.5085, 0.6722, 0.9559], ["Ti", 0.852, 0.9137, 0.7264], ["O", 0.8113, 0.346, 0.6616], ["O", 0.4692, 0.6029, 0.3551], ["Ti", 0.1696, 0.1816, 0.6195], ["Zn", 0.2674, 0.7168, 0.5903], ["Zn", 0.2975, 0.2926, 0.3685], ["Zn", 0.6609, 0.2369, 0.103], ["Zn", 0.0079, 0.6317, 0.0808], ["Zn", 0.9895, 0.5008, 0.3374], ["O", 0.2418, 0.4374, 0.9728], ["O", 0.784, 0.3481, 0.0413]]}, "run_times": ["r²SCAN and HSE06 on the channel's crystal in our DFT code (4 atoms): 11 s on 16 vCPUs (Intel Xeon).", "melt, quench and vibrations of the glass with PET-MAD, 6 runs (115 atoms): 2,276 to 3,147 s each on 4 vCPUs (AMD EPYC).", "r²SCAN relaxation of the glass in our DFT code, 6 runs (115 atoms): 285 to 706 s each on 16 vCPUs (AMD EPYC, Intel Xeon).", "levels of the glass in our DFT code, once with HSE06 and twice with dielectric-dependent PBE0, 6 runs (115 atoms): 351 to 687 s each on 16 vCPUs (AMD EPYC, Intel Xeon).", "melt and quench of the insulator on the channel with PET-MAD, 10 runs (297 atoms): 748 to 1,887 s each on 16 vCPUs (AMD EPYC, Intel Xeon).", "r²SCAN relaxation of the stack in our DFT code, 10 runs (387 atoms): 408 to 1,286 s each on 16 vCPUs (Intel Xeon)."]}